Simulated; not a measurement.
{"material": "HfO2 with Ag on 6.25% of the cation sites and compensating vacancies on 4.69% of the O sites, stress-free", "series": ["Fluorite oxides with 2 Ag on cation sites and 3 anion vacancies, in a cell of 32 formula units, stress-free: the host changes", "HfO2 with 2 X on cation sites and 3 anion vacancies, in a cell of 32 formula units, stress-free: the element X changes"], "method": "Plane-wave PAW DFT in our DFT code, with static nuclei, in a neutral periodic cell of 32 formula units, Hf30Ag2O61. Structures were searched with the learned potential PET-MAD, which also proposed the steps, and relaxed on r²SCAN+rVV10's forces at the k-point (¼, ¼, ¼). Values in r²SCAN, PBEsol and LDA are each relaxed again in that functional, on its own lattice, and HSE06's are single points on the r²SCAN+rVV10 structures. Energies, gaps and charges are taken on four k-points that include Γ, after a search for lower electronic states, which also tries spin in the main method, and in the others if the gap is narrow. A gap is between the last filled and the first empty level there, a defect's included. The smooth cutoff is centred at 570 eV, or 510 eV in HSE06. The cell's edges are free and its angles held. The polar phase's long axis is a, its polar and spacer layers alternate along b, and its polar axis is c. Space groups are those of the pure oxides. The starting state was tested for a plateau by relaxing its atoms further, towards 0.001 eV/Å, and then its cell if they moved, and any fall of over 0.5 meV per formula unit was kept. The reversed states and any minimum on a route weren't tested so. The cations are in one fixed quasi-random arrangement. Coordinations are Hoppe's effective ones, with their weighted bond lengths. The dopants' and vacancies' sites aren't searched again in the reversed state, so it can differ in energy. Uniform reversal is a climbing elastic band on which the rows of anions along c are held in step, as is the ions' net shift along a and b. The atoms are otherwise free. A barrier is its top over the starting state. That top wasn't tested for a second unstable direction, so a lower way may lie beside it. The polarisation is half the charge that a reversal moves along c, by Berry phases. Those phases, and the images' and the reversed state's energies, are at (¼, ¼, ¼). The steepest slope is the field along c at which the band's own path would run downhill throughout. Nothing is relaxed in a field, so it only estimates the intrinsic coercive field. Real films switch by nuclei and moving walls, at lower fields. The free path holds no atoms, and its barrier depends on the cell's size. It was searched with PET-MAD, on which its way between the saddles rests. The other methods have only the saddle that is highest in the main one.", "known_errors": ["The checks against measurements give mean differences, for r²SCAN+rVV10 unless another method is named. Our marks were set beforehand. A value's is in brackets, and changes between compositions or stresses have to be within 50% of their size, with 80% going the right way.", "The polarisation by the tetragonal route, against spontaneous ones inferred from Y-doped HfO2 films: 12% off on 3 values (mark 20%). This met our marks.", "That polarisation, against √3 times the remanent one of (111) HfO2 films with Ce, Y or Zr: 2.1 times as large on 5 values (mark 20%); the changes are 46% off; 2 of 2 go the right way. This missed our marks. A remanent value counts only the part of a film that is polar and switches.", "The steepest slope of a uniform reversal's energy against its polarisation, on the route where it's least, against the coercive fields along c of (111) HfO2 films with Ce, Y or Zr: 7.7 times as large on 5 values (mark 50%). This missed our marks. Films switch by nuclei and moving walls.", "Barriers have no measured values. Other dopants weren't checked, nor the effects of vacancies or strain.", "VASP's r²SCAN+rVV10 differs by 4% on 22 barriers (of 74 meV per formula unit on average).", "In undoped crystals, on 24 barriers (of 106 meV per formula unit on average), the differences from the RPA are 5% for r²SCAN+rVV10, 7% for r²SCAN, 5% for PBEsol, 9% for LDA and 12% for HSE06.", "The free path is searched twice, the second time harder, and the lower sound one is kept. ", "Our DFT code warns that the Berry phases' mesh is coarse, but 2×2×4 k-points changed 15 polarisations by 0.3% at most.", "Another quasi-random arrangement of the dopants changed 48 uniform barriers by 11% on average, and 37 meV per formula unit at most."], "doubts": ["Some of these results are doubtful; see the notes after them."], "starting_state": {"r²SCAN+rVV10": {"a_b_c_A": [5.221, 5.023, 5.081], "volume_per_cation_site_A3": 33.32, "by_element": {"Ag": {"coordination": 4.4, "bond_A": 2.36, "bader_charge_e": 0.63}, "Hf": {"coordination": 6.5, "bond_A": 2.12, "bader_charge_e": 2.72}, "O": {"coordination": 3.3, "bond_A": 2.122, "bader_charge_e": -1.36}}, "mean_anion_shifts_from_fluorite_A": {"tetragonal_along_a": 0.318, "polar_along_c": 0.239, "antipolar_along_c": 0.24}}, "gap_eV": {"r²SCAN+rVV10": 2.82, "HSE06": 3.94}}, "uniform_reversal": {"by the tetragonal structure": {"motion": "The threefold oxygens go back through their fluorite sites, and the same layers end polar.", "barrier_meV_per_formula_unit": {"r²SCAN+rVV10": 30.5, "r²SCAN": 31.8, "PBEsol": 30.6, "LDA": 26.4, "HSE06": 26.7}, "polarisation_uC_per_cm2": {"r²SCAN+rVV10": 39.8, "r²SCAN": 38.4, "PBEsol": 40.4, "LDA": 42.0}, "steepest_slope_as_a_field_there_and_back_MV_per_cm": {"r²SCAN+rVV10": [10.6, 6.2], "r²SCAN": [10.9, 5.3], "PBEsol": [11.1, 6.0], "LDA": [9.4, 5.7]}, "reversed_state's_energy_meV_per_formula_unit": {"r²SCAN+rVV10": 14.0, "r²SCAN": 12.5, "PBEsol": 11.5, "LDA": 12.4}, "r²SCAN+rVV10": {"tetragonal_minimum": "none, so the band may pass by other structures", "anions'_mean_travel_against_the_cations_A": 0.434, "effective_charge_of_an_anion_over_that_travel_e": -2.0, "images": {"charge_switched_uC_per_cm2": [0.0, 5.0, 10.1, 16.2, 24.2, 30.4, 37.2, 43.8, 51.6, 61.0, 67.7, 74.0, 79.6], "energy_meV_per_formula_unit": [0.0, 4.7, 15.3, 26.2, 30.4, 29.0, 26.0, 25.0, 25.6, 28.3, 25.4, 17.8, 14.0], "largest_force_left_eV_per_A": 0.04}}, "top": {"r²SCAN+rVV10": {"a_b_c_A": [5.179, 5.065, 5.071], "volume_per_cation_site_A3": 33.25, "by_element": {"Ag": {"coordination": 5.4, "bond_A": 2.417, "bader_charge_e": 0.65}, "Hf": {"coordination": 6.3, "bond_A": 2.12, "bader_charge_e": 2.73}, "O": {"coordination": 3.2, "bond_A": 2.125, "bader_charge_e": -1.36}}, "mean_anion_shifts_from_fluorite_A": {"tetragonal_along_a": 0.264, "polar_along_c": 0.101, "antipolar_along_c": 0.07}}, "gap_eV": {"r²SCAN+rVV10": 3.19, "HSE06": 4.36}}}, "with the layers changing roles": {"motion": "The spacer layers turn polar as the polar ones turn into spacers. Halfway is the Pbcn structure, or the tetragonal one where the antipolar shift vanishes.", "no_band_to_a_reversed_state": "In r²SCAN+rVV10 the reversed state relaxed to a structure nearer to the tetragonal phase. It ended 0.43 Å rms from the pure tetragonal phase, with 7 atoms over 0.7 Å from its sites, and 17% of the way to the polar phase."}, "across the cation planes": {"motion": "The threefold oxygens go on through a plane of cations, by the Pbcm structure. That moves charge the opposite way to the other two routes.", "barrier_meV_per_formula_unit": {"r²SCAN+rVV10": 180.5, "r²SCAN": 187.1, "PBEsol": 175.4, "LDA": 176.6, "HSE06": 200.7}, "polarisation_uC_per_cm2": {"r²SCAN+rVV10": 65.0, "r²SCAN": 65.5, "PBEsol": 64.6, "LDA": 65.2}, "steepest_slope_as_a_field_there_and_back_MV_per_cm": {"r²SCAN+rVV10": [24.1, 17.9], "r²SCAN": [25.8, 18.2], "PBEsol": [24.9, 17.0], "LDA": [24.7, 17.0]}, "reversed_state's_energy_meV_per_formula_unit": {"r²SCAN+rVV10": 18.5, "r²SCAN": 21.2, "PBEsol": 18.1, "LDA": 16.1}, "r²SCAN+rVV10": {"anions'_mean_travel_against_the_cations_A": 0.712, "effective_charge_of_an_anion_over_that_travel_e": -1.99, "images": {"charge_switched_uC_per_cm2": [0.0, 7.0, 16.7, 29.6, 46.0, 64.2, 81.4, 97.6, 112.1, 122.9, 129.9], "energy_meV_per_formula_unit": [0.0, 9.6, 50.9, 110.3, 160.8, 180.3, 164.1, 117.9, 65.4, 30.2, 18.5], "largest_force_left_eV_per_A": 0.08}}, "top": {"r²SCAN+rVV10": {"a_b_c_A": [5.25, 4.966, 5.051], "volume_per_cation_site_A3": 32.92, "by_element": {"Ag": {"coordination": 4.5, "bond_A": 2.365, "bader_charge_e": 0.63}, "Hf": {"coordination": 6.1, "bond_A": 2.106, "bader_charge_e": 2.71}, "O": {"coordination": 3.1, "bond_A": 2.102, "bader_charge_e": -1.35}}, "mean_anion_shifts_from_fluorite_A": {"tetragonal_along_a": 0.324, "polar_along_c": 0.591, "antipolar_along_c": 0.579}}, "gap_eV": {"r²SCAN+rVV10": 2.65, "HSE06": 3.72}}}}, "easiest_uniform_route": {"r²SCAN+rVV10": "by the tetragonal structure", "r²SCAN": "by the tetragonal structure", "PBEsol": "by the tetragonal structure", "LDA": "by the tetragonal structure", "HSE06": "by the tetragonal structure"}, "lowest_free_path_found": {"search": "PET-MAD relaxed 8 paths, towards 2 reversed states. The one that was kept, by its r²SCAN+rVV10 top, began as the route by the tetragonal structure, taken as a moving front. It has 2 high summits in PET-MAD, of which r²SCAN+rVV10 refined 1.", "barrier_meV_per_formula_unit": {"r²SCAN+rVV10": 19.4, "r²SCAN": 17.9, "PBEsol": 17.8, "LDA": 17.6, "HSE06": 13.2}, "PET-MAD": {"deepest_well_on_the_way_under_both_polar_states_meV_per_formula_unit": 8}, "r²SCAN+rVV10": {"barrier_eV_per_cell": 0.62, "barrier_over_the_lowest_uniform_one": 0.64, "rows_of_oxygen_at_the_top": {"under a fifth of the way": 0, "on their way": 3, "over four fifths of the way": 5}}, "top": {"r²SCAN+rVV10": {"a_b_c_A": [5.206, 5.057, 5.076], "volume_per_cation_site_A3": 33.41, "by_element": {"Ag": {"coordination": 5.0, "bond_A": 2.394, "bader_charge_e": 0.64}, "Hf": {"coordination": 6.4, "bond_A": 2.119, "bader_charge_e": 2.73}, "O": {"coordination": 3.3, "bond_A": 2.123, "bader_charge_e": -1.36}}, "mean_anion_shifts_from_fluorite_A": {"tetragonal_along_a": 0.278, "polar_along_c": -0.117, "antipolar_along_c": -0.142}}, "gap_eV": {"r²SCAN+rVV10": 3.06, "HSE06": 4.22}}}, "changes": {"from": "HfO2, stress-free", "the barrier to uniform reversal by the tetragonal structure, in meV per formula unit": {"r²SCAN+rVV10": -55.1, "r²SCAN": -52.8, "PBEsol": -49.2, "LDA": -52.5, "HSE06": -53.5, "methods_agree_on_the_sign": "yes"}, "the barrier to uniform reversal across the cation planes, in meV per formula unit": {"r²SCAN+rVV10": 12.8, "r²SCAN": 5.1, "PBEsol": 4.9, "LDA": 10.4, "HSE06": 0.6, "methods_agree_on_the_sign": "too close to tell"}, "the barrier on the lowest free path found, in meV per formula unit": {"r²SCAN+rVV10": -41.5, "r²SCAN": -47.5, "PBEsol": -42.2, "LDA": -42.1, "methods_agree_on_the_sign": "yes", "note": "The two paths lead to different reversed states, by different routes, which the methods can rank differently."}, "the polarisation that reverses by the tetragonal structure, in μC/cm²": {"r²SCAN+rVV10": -14.1, "r²SCAN": -13.8, "PBEsol": -14.0, "LDA": -14.9, "methods_agree_on_the_sign": "yes"}, "the polarisation that reverses across the cation planes, in μC/cm²": {"r²SCAN+rVV10": -3.2, "r²SCAN": -3.8, "PBEsol": -3.1, "LDA": -2.2, "methods_agree_on_the_sign": "yes"}}, "r²SCAN+rVV10_structure_at_the_top_by_the_tetragonal_structure": {"cell_A": [[10.358, 0.0, 0.0], [0.0, 10.129, 0.0], [0.0, 0.0, 10.142]], "fractional_positions": {"Ag": "0.9998 0.9715 0.0074; 0.2567 0.4871 0.2347", "Hf": "0.0057 0.0128 0.5033; 0.9836 0.2404 0.2473; 0.9894 0.2545 0.7639; 0.0181 0.5165 0.0084; 0.0076 0.4992 0.5064; 0.9822 0.7349 0.2676; 0.0142 0.7482 0.7488; 0.2506 0.0219 0.2664; 0.2392 0.0103 0.7510; 0.2394 0.2374 0.0016; 0.2546 0.2563 0.5077; 0.2430 0.5081 0.7568; 0.2668 0.7529 0.0014; 0.2515 0.7525 0.4922; 0.4927 0.0111 0.0199; 0.5001 0.9977 0.5161; 0.5083 0.2453 0.2780; 0.4922 0.2543 0.7621; 0.5077 0.5115 0.0037; 0.5005 0.5020 0.5089; 0.5018 0.7403 0.2723; 0.4956 0.7439 0.7514; 0.7450 0.9961 0.2582; 0.7435 0.0175 0.7574; 0.7445 0.2398 0.0123; 0.7598 0.2470 0.5099; 0.7432 0.4973 0.2632; 0.7542 0.5088 0.7659; 0.7477 0.7468 0.0190; 0.7627 0.7548 0.5220", "O": "0.1393 0.1300 0.1451; 0.1063 0.1432 0.3885; 0.1410 0.1426 0.6345; 0.1118 0.1498 0.8793; 0.0837 0.3816 0.1458; 0.1563 0.3976 0.4284; 0.0836 0.4051 0.6727; 0.1698 0.4026 0.9164; 0.1164 0.7011 0.1216; 0.0976 0.6453 0.3978; 0.1512 0.6459 0.6362; 0.1182 0.6326 0.8780; 0.1468 0.8918 0.3772; 0.0976 0.8955 0.6387; 0.1548 0.8787 0.8852; 0.3887 0.1588 0.1361; 0.3618 0.1275 0.3889; 0.3948 0.1183 0.6395; 0.3498 0.1081 0.8898; 0.4061 0.3655 0.4013; 0.3393 0.3608 0.6595; 0.4092 0.3560 0.9206; 0.3977 0.6402 0.1260; 0.3659 0.6331 0.3900; 0.3947 0.6146 0.6369; 0.3655 0.6170 0.8809; 0.3255 0.9032 0.1278; 0.3989 0.8794 0.3887; 0.3481 0.8669 0.6454; 0.4296 0.8590 0.9036; 0.6350 0.1278 0.1405; 0.6103 0.1124 0.3891; 0.6402 0.1436 0.6377; 0.5967 0.1320 0.8890; 0.5636 0.3913 0.1549; 0.6513 0.3662 0.3942; 0.5887 0.3974 0.6584; 0.6599 0.3923 0.9047; 0.6432 0.6272 0.1402; 0.6077 0.6136 0.3851; 0.6488 0.6382 0.6390; 0.6147 0.6398 0.8861; 0.5896 0.8817 0.1479; 0.6503 0.8642 0.3956; 0.6011 0.8901 0.6522; 0.6992 0.9011 0.9105; 0.8782 0.1101 0.1413; 0.8551 0.1175 0.3895; 0.8944 0.1227 0.6366; 0.8482 0.1437 0.8772; 0.8230 0.3492 0.1572; 0.9041 0.3675 0.3960; 0.8377 0.3700 0.6476; 0.9076 0.3993 0.8931; 0.8887 0.5978 0.1443; 0.8508 0.6222 0.3888; 0.9007 0.6230 0.6379; 0.8710 0.6635 0.8870; 0.8509 0.8537 0.1519; 0.9004 0.8715 0.4025; 0.8519 0.8695 0.6676"}}, "notes_on_the_results": {"doubts": ["On the free path HSE06 has only a point at the r²SCAN+rVV10 top, and is much lower there. Its own top may lie elsewhere on that path and be higher."]}, "run_times": ["tighter r²SCAN+rVV10 relaxations of the phases in our DFT code, 13 runs (93 atoms): 62 to 91 s each on 8 vCPUs (AMD EPYC 9755).", "one route's r²SCAN+rVV10 relaxations and elastic bands in our DFT code, with starts and steps from PET-MAD, 3 runs (93 atoms): 619 to 1,509 s each on 8 vCPUs (AMD EPYC 9755).", "a search for paths with PET-MAD, and its r²SCAN+rVV10 saddles in our DFT code, 2 runs (93 atoms): 646 to 1,209 s each on 16 vCPUs (AMD EPYC 9755, Intel Xeon 6975P-C).", "r²SCAN+rVV10 single points in our DFT code, with a search for lower electronic states and Bader charges (93 atoms): 1,814 s on 8 vCPUs (AMD EPYC 9755).", "the phases, bands and saddle relaxed again in r²SCAN, in our DFT code, with steps from PET-MAD (93 atoms): 1,319 s on 8 vCPUs (AMD EPYC 9755).", "tighter r²SCAN relaxations of the phases in our DFT code (93 atoms): 260 s on 8 vCPUs (AMD EPYC 9755).", "r²SCAN single points in our DFT code, with a search for lower electronic states (93 atoms): 830 s on 8 vCPUs (AMD EPYC 9755).", "the phases, bands and saddle relaxed again in PBEsol, in our DFT code, with steps from PET-MAD (93 atoms): 1,771 s on 8 vCPUs (AMD EPYC 9755).", "tighter PBEsol relaxations of the phases in our DFT code (93 atoms): 295 s on 8 vCPUs (AMD EPYC 9755).", "PBEsol single points in our DFT code, with a search for lower electronic states (93 atoms): 349 s on 8 vCPUs (AMD EPYC 9755).", "the phases, bands and saddle relaxed again in LDA, in our DFT code, with steps from PET-MAD (93 atoms): 1,437 s on 8 vCPUs (AMD EPYC 9755).", "tighter LDA relaxations of the phases in our DFT code (93 atoms): 238 s on 8 vCPUs (AMD EPYC 9755).", "LDA single points in our DFT code, with a search for lower electronic states (93 atoms): 248 s on 8 vCPUs (AMD EPYC 9755).", "HSE06 single points in our DFT code, with a search for lower electronic states, 2 runs (93 atoms): 15 to 71 s each on one H100.", "r²SCAN+rVV10 single points in our DFT code, with a search for lower electronic states and Berry phases (93 atoms): 2,393 s on 8 vCPUs (AMD EPYC 9755).", "r²SCAN single points in our DFT code, with a search for lower electronic states and Berry phases (93 atoms): 1,720 s on 8 vCPUs (AMD EPYC 9755).", "PBEsol single points in our DFT code, with a search for lower electronic states and Berry phases (93 atoms): 559 s on 8 vCPUs (AMD EPYC 9755).", "LDA single points in our DFT code, with a search for lower electronic states and Berry phases (93 atoms): 440 s on 8 vCPUs (AMD EPYC 9755).", "r²SCAN+rVV10 single points in our DFT code, with a search for lower electronic states, 2 runs (93 atoms): 257 to 360 s each on 8 vCPUs (AMD EPYC 9755)."]}